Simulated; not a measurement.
{"fragment": "SiCl", "formula": "SiCl", "face": "CsCl-type RuSi(110)", "about": "Part of a network of reactions for the thermal atomic layer deposition of RuSi on itself. The slab was cut from the crystal at rev-vdW-DF2's lattice (a = 2.931 Å), and is 6.3 Å thick, with its lowest 50% of atoms held and Ru and Si outermost. In rev-vdW-DF2 it had the lowest surface energy of 8 endings of 5 low-index faces that aren't polar, each in its smallest cell, at chemical potentials midway between those of the film's equilibria with its two neighbouring solids. In rev-vdW-DF2's tests of this slab with Cl, CO and an adatom, a finer k-mesh than the energies' moved an energy of adsorption by up to 0.03 eV (1.5%), a wider cell (where the site was the same) by 0.02 eV (1.1%), and more held layers by 0.04 eV (2.2%), where the percentages are of those energies' mean size. The film is taken to be this form of the crystal, though it may grow in another, or be amorphous.", "method": "Plane-wave PAW DFT. rev-vdW-DF2 made the structures and vibrations, from starts that learned potentials proposed, and r²SCAN+rVV10, optB88-vdW and RPBE are single points on those structures. optB88-vdW is close kin to rev-vdW-DF2, so their agreement shows little, and RPBE has no dispersion, so it binds large fragments too weakly. A star marks what is adsorbed. Each fragment is alone in its cell on a clean face, where a film that grows is crowded and rough. Energies are electronic, with no zero-point energy unless they say so. The slab is Ru32Si32, with its lowest 32 atoms held, in a cell of 0.97 nm² by 22.5 Å, with a dipole correction. Its k-mesh is 2×2 shifted for structures and 3×3 for energies, which are extrapolated from a Gaussian smearing of 0.2 eV. Each energy had a search for lower electronic states. rev-vdW-DF2's also tested for a magnet, and the other methods have spin only where it found one. Free molecules and solids were relaxed in rev-vdW-DF2 too, in cells and meshes of their own, and each method has one cutoff for them and the slab. Atoms count as bonded within 1.22 times the sum of their covalent radii plus 0.1 Å, and hollows of different stacking aren't told apart. Wavenumbers are with the slab held still, so by the reduced mass the stretch of a bond to one of its atoms is too low, by up to about half where that atom is much the lighter.", "search": "The learned potential PET-MAD relaxed 40 starts, which were made by docking it at random sites. It then tried 16 changes to the lowest. Another learned potential relaxed 48 more starts. DFT relaxed 2 of the proposed structures.", "known_errors": ["Against 9 binding energies of H, O and small molecules on Ru, Rh and Ir, derived from measurements, the mean absolute error was 0.33 eV (29% of the mean size) in rev-vdW-DF2, 0.49 (43%) in r²SCAN+rVV10, 0.33 (29%) in optB88-vdW and 0.29 (25%) in RPBE. In rev-vdW-DF2, all of them were too strong. RPBE's error is mostly that of NH₃ and two alkanes, which it binds too weakly or not at all. In rev-vdW-DF2, 7 differences between them of over 0.2 eV (0.61 on average) were 25% off, and 100% had the right sign. So rev-vdW-DF2 missed our pass mark (0.2 eV and 25%, with differences under 50% off and 85% right in sign). Trends between faces are barely tested. No measured case had a halogen, a precursor or a large ligand, or was on Mo or a compound.", "A random 75 early fragments were searched again, about three times as hard and from another seed. In rev-vdW-DF2 that found a state over 0.1 eV lower (3% of a mean formation energy) in 6 of them, by at most 0.8 eV. The larger ones among them had had about 50 to 65 starts on PET-MAD, where later ones have 112."], "first_starts_that_became_something_else_on_PET-MAD": {"Cl* + Si*": 10}, "formation_energy_eV": {"reaction": "SiH4(g) + HCl(g) → SiCl* + 2.5 H2(g)", "rev-vdW-DF2": -1.56, "r²SCAN+rVV10": -1.58, "optB88-vdW": -1.45, "RPBE": -1.06, "range": "0.52 eV, 37% of their mean size (0.13 eV without RPBE)", "signs": "agree"}, "in_rev-vdW-DF2": {"bonded": "Si to 2 Ru and 2 Si", "bonds_to_the_slab_Å": {"Si1–Ru(s)": [2.3, 2.3], "Si1–Si(s)": [2.78, 2.82]}, "own_bonds_Å": {"Si1–Cl2": 2.06}, "bader_charge_e": 0.44, "bader_charges_e": {"Si1": 1.15, "Cl2": -0.71}, "work_function_eV": {"clean": 5.14, "with_it": 5.07}, "d_band_centre_of_the_bonded_atoms_when_clean_eV": -1.33, "largest_move_of_a_slab_atom_Å": 0.12, "wavenumbers_cm-1": "18 61 139 212 264 591", "poses_and_their_eV_above_it_on_the_structures_mesh": [["Si to 2 Ru and 2 Si", 0.0], ["Si to 2 Ru and 2 Si", 0.46]], "structure_Å": "Si1 0.00 0.00 1.71; Cl2 -0.04 0.04 3.77; Si(s) -1.75 1.23 -0.06; Si(s) 1.79 -1.27 -0.06; Ru(s) -0.82 -1.21 -0.06; Ru(s) 0.87 1.17 -0.07"}, "run_times": ["a search for a fragment's poses with the learned potential PET-MAD (66 atoms): 110 s on 16 vCPUs (AMD EPYC).", "relaxations with a learned potential, and not DFT (66 atoms): 3 s on one shared H100.", "rev-vdW-DF2 relaxation of a slab, 3 runs (64 to 66 atoms): 22 to 81 s each on 16 vCPUs (AMD EPYC).", "rev-vdW-DF2 single point on a slab, with a search for lower electronic states, 3 runs (64 to 66 atoms): 13 to 238 s each on 16 vCPUs (AMD EPYC).", "r²SCAN+rVV10 single point on a slab, with a search for lower electronic states, 2 runs (64 to 66 atoms): 57 to 173 s each on 16 vCPUs (AMD EPYC, Intel Xeon).", "optB88-vdW single point on a slab, with a search for lower electronic states, 2 runs (64 to 66 atoms): 25 to 60 s each on 16 vCPUs (AMD EPYC).", "RPBE single point on a slab, with a search for lower electronic states, 2 runs (64 to 66 atoms): 15 to 28 s each on 16 vCPUs (AMD EPYC).", "rev-vdW-DF2 force constants of an adsorbate by finite differences in the DFT code (66 atoms): 178 s on 16 vCPUs (AMD EPYC)."]}